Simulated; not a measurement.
{"material": "amorphous Al₃₇Si₂₆La₂₂Y₁₅ oxide", "family": "silicate glasses and oxynitrides", "design": {"base": "Al", "second": "Si", "second_percent": 26, "third": "Y", "third_percent": 15, "fourth": "La", "fourth_percent": 22, "nitrogen": 0}, "nominal_atomic_percent": {"Al": 14.07, "La": 8.37, "O": 61.98, "Si": 9.89, "Y": 5.7}, "method": "One cell of this glass, which learned potentials quenched from the melt and DFT then relaxed. One cell's values scatter about the glass's. Springs kept the hot anions from pairing. So fast a quench leaves more disorder than a real glass has, and the composition may really crystallise or unmix. VASP then calculated the cells in r²SCAN+rVV10 at one k-point, without spin. A cell counts as relaxed if no force is over 0.15 eV/Å. A learned potential proposes how the ions follow a strain or a field, and directions in which it slides are pinned. That can leave one cell's modulus a fifth too high. The moduli are Voigt's averages, an upper bound. Neighbours are counted within 1.32 times the cation's usual distance to its three nearest anions, and their means are over the cations. The mean bond length averages each kind of bond's median. The formation energy is from the elements' crystals and molecules, whose runs had their own cutoff and k-meshes, with no correction. The electrons' responses are plain r²SCAN's. The spectrum is of independent electrons on a finer mesh, with the empty bands raised by HSE06's shift. Tauc's line is fitted where α is 30,000 to 200,000 per cm, and no gap is given where it ends well below the cells' lowest transitions. The index is at 633 nm, from ε∞ in a finite field, with that spectrum's dispersion.", "check_against_measurements": {"summary": "Against measurements on dense films and bulk glasses of oxides and oxynitrides, this method's mean error, and its root-mean-square error in a change, were: density 1% low and 5% (45 cases); Young's modulus 18% low and 21% (29 cases); index 1% high and 3% (34 cases); dielectric constant κ 3% low and 37% (76 cases); Tauc gap 13% low and 23% (31 cases, and 1 with no value). Over amorphous materials of all sorts, they were 1% high and 2% for 50 bond lengths, and 1% high and 13% for 53 coordination numbers. No formation energy or thermal conductivity was compared.", "properties": {"density": {"bar": "met", "least_change_taken_as_resolved": "12%"}, "Young's modulus": {"bar": "missed, with an error in a change of 21% (23% among films), against a bar of 11% and 64% for predicting no change", "least_change_taken_as_resolved": "26%"}, "refractive index": {"bar": "missed, with an error in a change of 4.1% among films, against a bar of 3.5% and 19% for predicting no change", "least_change_taken_as_resolved": "7%"}, "dielectric constant κ": {"bar": "missed, with an error in a change of 37% (45% among films), against a bar of 15% and 90% for predicting no change", "least_change_taken_as_resolved": "45%"}, "Tauc gap": {"bar": "missed, with an error in a change of 23%, against a bar of 9% and 39% for predicting no change", "least_change_taken_as_resolved": "26%"}, "mean bond length": {"bar": "missed, with an error in a change of 2.7% among films, against a bar of 2% and 22% for predicting no change", "least_change_taken_as_resolved": "4%"}, "mean coordination number": {"bar": "missed, with an error in a change of 13% (15% among films), against a bar of 10% and 69% for predicting no change", "least_change_taken_as_resolved": "17%"}}}, "atoms_in_the_cell": {"Al": 14, "La": 8, "O": 62, "Si": 10, "Y": 6}, "density_g_per_cm3": 4.064, "youngs_modulus_gpa": 76.787, "mean_coordination": 4.921, "mean_bond_length_angstrom": 2.035, "formation_energy_ev_per_atom": -3.386, "static_dielectric_constant": 11.904, "refractive_index": 1.764, "tauc_gap_ev": 6.117, "bulk_modulus_gpa": 86.575, "shear_modulus_gpa": 28.394, "electronic_dielectric_constant": 3.056, "hse06_gap_between_levels_at_gamma_ev": 5.522, "failures": [], "structure_from_the_learned_potential": {"cubic_cell_side_angstrom": 11.039, "positions_angstrom": {"Al": [[6.587, 7.108, 5.264], [9.912, 8.55, 7.856], [8.405, 6.045, 8.422], [8.335, 1.745, 10.616], [6.777, 5.956, 10.314], [3.968, 10.978, 10.591], [9.182, 10.793, 2.485], [6.004, 4.745, 7.285], [3.08, 9.494, 1.646], [9.795, 6.999, 5.622], [1.313, 7.412, 9.17], [8.152, 0.064, 8.547], [5.237, 8.252, 10.419], [3.677, 6.106, 5.604]], "La": [[7.893, 4.031, 4.168], [9.377, 2.917, 7.439], [2.82, 2.249, 2.002], [3.349, 4.624, 10.111], [2.05, 1.322, 7.153], [7.82, 10.996, 5.255], [1.142, 4.952, 3.981], [9.962, 5.088, 10.994]], "O": [[0.787, 3.417, 7.28], [8.309, 6.841, 10.051], [0.93, 5.899, 8.432], [1.434, 8.855, 0.932], [4.365, 9.601, 6.975], [3.164, 4.507, 1.354], [6.578, 8.943, 0.373], [5.801, 8.362, 8.786], [9.071, 7.084, 7.29], [6.617, 8.66, 6.172], [4.368, 1.673, 6.475], [10.907, 5.566, 5.987], [3.852, 9.222, 10.73], [9.809, 5.142, 2.755], [8.169, 6.458, 4.913], [7.483, 4.113, 6.571], [10.973, 8.504, 9.334], [2.449, 9.689, 3.358], [5.578, 7.376, 3.856], [7.436, 10.643, 2.168], [6.573, 2.147, 4.891], [5.243, 6.53, 10.92], [9.845, 2.998, 5.021], [2.412, 5.184, 6.373], [3.27, 7.549, 1.828], [8.993, 0.632, 7.091], [9.443, 9.946, 4.002], [3.999, 1.957, 3.869], [0.426, 0.842, 5.088], [1.922, 10.051, 6.479], [8.594, 9.381, 8.558], [0.917, 2.766, 3.402], [7.454, 4.656, 0.184], [10.634, 8.551, 6.265], [3.369, 5.515, 4.004], [2.771, 0.092, 0.846], [7.569, 1.902, 9.01], [2.601, 8.141, 8.317], [6.697, 5.67, 8.589], [5.578, 0.312, 0.175], [1.927, 6.664, 10.653], [1.14, 3.756, 10.345], [10.635, 7.35, 3.979], [9.449, 4.76, 8.836], [8.732, 0.088, 10.281], [6.118, 4.151, 2.327], [3.127, 7.803, 5.71], [4.749, 3.89, 8.145], [9.616, 1.359, 3.093], [0.764, 6.417, 1.926], [10.091, 10.11, 1.197], [4.849, 9.825, 2.172], [0.629, 1.224, 9.217], [5.206, 3.229, 10.925], [5.39, 5.953, 6.111], [9.814, 2.708, 10.448], [6.481, 10.801, 7.813], [9.431, 7.348, 1.343], [7.503, 2.257, 1.0], [3.583, 0.87, 9.179], [5.473, 10.961, 4.814], [0.711, 1.599, 0.745]], "Si": [[6.479, 3.49, 0.872], [1.851, 7.312, 1.09], [5.884, 9.304, 7.508], [2.913, 8.872, 6.952], [5.063, 1.508, 4.987], [0.965, 5.02, 7.101], [10.729, 1.941, 4.131], [10.214, 6.706, 2.554], [0.384, 2.343, 10.392], [6.143, 10.278, 1.281]], "Y": [[8.768, 8.906, 10.842], [4.39, 9.219, 4.277], [5.406, 1.852, 8.519], [4.658, 5.871, 2.328], [0.647, 10.617, 10.95], [0.542, 9.676, 4.627]]}}, "structure_relaxed_by_dft": {"cubic_cell_side_angstrom": 11.042, "positions_angstrom": {"Al": [[6.589, 7.114, 5.274], [9.885, 8.554, 7.859], [8.384, 6.033, 8.409], [8.344, 1.751, 10.621], [6.804, 5.955, 10.348], [3.982, 10.994, 10.571], [9.19, 10.803, 2.472], [5.979, 4.761, 7.315], [3.088, 9.521, 1.622], [9.791, 7.001, 5.624], [1.298, 7.414, 9.174], [8.148, 0.055, 8.561], [5.236, 8.254, 10.438], [3.676, 6.11, 5.63]], "La": [[7.902, 4.034, 4.179], [9.364, 2.897, 7.45], [2.79, 2.259, 1.984], [3.388, 4.652, 10.15], [2.032, 1.316, 7.142], [7.824, 10.949, 5.258], [1.161, 4.993, 3.984], [10.009, 5.11, 10.958]], "O": [[0.762, 3.418, 7.277], [8.332, 6.833, 10.038], [0.898, 5.9, 8.45], [1.45, 8.872, 0.918], [4.372, 9.581, 6.967], [3.146, 4.532, 1.396], [6.582, 8.949, 0.376], [5.783, 8.348, 8.799], [9.06, 7.08, 7.289], [6.643, 8.649, 6.194], [4.357, 1.67, 6.415], [10.906, 5.577, 5.984], [3.857, 9.235, 10.751], [9.81, 5.125, 2.747], [8.17, 6.459, 4.916], [7.45, 4.11, 6.606], [10.956, 8.505, 9.335], [2.436, 9.713, 3.34], [5.577, 7.38, 3.871], [7.443, 10.655, 2.17], [6.615, 2.103, 4.892], [5.268, 6.538, 10.958], [9.832, 2.98, 5.031], [2.403, 5.199, 6.396], [3.272, 7.554, 1.839], [8.99, 0.612, 7.099], [9.446, 9.958, 3.993], [4.077, 1.977, 3.785], [0.448, 0.85, 5.08], [1.923, 10.052, 6.48], [8.555, 9.367, 8.566], [0.921, 2.804, 3.423], [7.502, 4.657, 0.202], [10.6, 8.572, 6.261], [3.389, 5.513, 4.033], [2.786, 0.121, 0.82], [7.557, 1.878, 9.02], [2.591, 8.147, 8.329], [6.679, 5.664, 8.627], [5.596, 0.309, 0.155], [1.91, 6.668, 10.66], [1.186, 3.724, 10.356], [10.624, 7.339, 3.983], [9.443, 4.756, 8.814], [8.782, 0.097, 10.277], [6.187, 4.191, 2.371], [3.1, 7.797, 5.709], [4.723, 3.891, 8.16], [9.661, 1.357, 3.064], [0.75, 6.441, 1.922], [10.092, 10.084, 1.201], [4.85, 9.836, 2.17], [0.632, 1.218, 9.211], [5.21, 3.3, 11.001], [5.386, 5.978, 6.141], [9.821, 2.726, 10.429], [6.478, 10.793, 7.818], [9.411, 7.333, 1.336], [7.51, 2.249, 1.01], [3.611, 0.878, 9.149], [5.469, 10.936, 4.796], [0.677, 1.572, 0.748]], "Si": [[6.517, 3.513, 0.91], [1.852, 7.326, 1.096], [5.888, 9.289, 7.516], [2.912, 8.868, 6.955], [5.086, 1.488, 4.938], [0.948, 5.024, 7.11], [10.74, 1.949, 4.13], [10.195, 6.698, 2.553], [0.383, 2.331, 10.396], [6.148, 10.29, 1.281]], "Y": [[8.766, 8.902, 10.85], [4.362, 9.209, 4.259], [5.411, 1.837, 8.423], [4.671, 5.878, 2.356], [0.623, 10.608, 10.936], [0.536, 9.683, 4.621]]}}, "run_times": ["melt and quench on the learned potential PET-MAD-S 1.6 (with VASP's single points, to correct its pressure), 6 runs (97 to 100 atoms): 6,063 to 8,532 s each on 4 vCPUs (AMD EPYC, Intel Xeon).", "r²SCAN+rVV10 relaxation in VASP, 6 runs (97 to 100 atoms): 261 to 774 s each on 16 vCPUs (AMD EPYC, Intel Xeon).", "r²SCAN response to a field in VASP, 4 runs (100 atoms): 1,030 to 3,388 s each on 16 vCPUs (AMD EPYC, Intel Xeon).", "r²SCAN+rVV10 force constants in VASP, 4 runs (100 atoms): 645 to 1,309 s each on 16 vCPUs (AMD EPYC).", "r²SCAN+rVV10 elastic constants in VASP, 6 runs (97 to 100 atoms): 895 to 1,634 s each on 16 vCPUs (AMD EPYC, Intel Xeon).", "HSE06 levels in VASP, 4 runs (100 atoms): 247 to 333 s each on 16 vCPUs (AMD EPYC).", "r²SCAN optical spectrum in VASP, 4 runs (100 atoms): 496 to 1,377 s each on 16 vCPUs (AMD EPYC, Intel Xeon)."]}